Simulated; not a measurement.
{"formula": "Rh(SO4)F", "space_group": "P-1", "property": "Seebeck coefficient against doping and temperature", "of": {"carriers": "holes"}, "method": {"name": "Boltzmann equation at a constant relaxation time, on HSE06's bands with spin–orbit coupling, as our own script fitted them to its levels and r²SCAN's", "program": "The DFT code and BoltzTraP2 26.3.1", "known_error": "In our only tests with gaps over 1 eV in r²SCAN, on three oxides and TiCoSb, whose gaps reach 2.2 eV, it fell short of all 14 measured coefficients, typically by a third."}, "notes": ["BoltzTraP2 interpolated the bands from 410 k-points that symmetry leaves distinct, and misses further points near the edges by about 2 meV.", "Each mass is that of one parabolic band with as many holes and the same conductivity or Seebeck coefficient.", "The values without an axis are for grains of all orientations side by side. In so low a symmetry the axes are the conductivity's principal ones, which are found anew at each doping and temperature.", "While one sign of carrier conducts, the coefficient depends on how the relaxation time changes with energy, and not on its length. The second set of values has scattering in proportion to the density of states, which in doped crystals missed measurements by more, nearly always falling short, and sometimes had the wrong sign.", "Doping only moves the Fermi level in the static crystal's bands, which is crude at 10²¹ per cm³. Phonon drag and polarons are left out, and whether the crystal can be so doped or so heated isn't calculated.", "The remaining notes are on the crystal's structure and ground state.", "In our tests on compounds of Rh, Ir, Pd, Pt or Au with oxygen or a halogen, the gap in r²SCAN was typically 30 to 50% narrower than HSE06's, which may itself be too wide."], "caution": "Some of these results are doubtful; see the notes after them.", "values": {"net_doping_per_cm3": [1e+18, 1e+19, 1e+20, 1e+21], "seebeck_coefficient_microvolt_per_K": {"300 K": [709, 511, 316, 135], "600 K": [785, 587, 389, 195], "900 K": [826, 628, 430, 234]}, "seebeck_coefficient_with_scattering_by_density_of_states_microvolt_per_K": {"300 K": [621, 423, 233, 92], "600 K": [733, 535, 338, 155], "900 K": [788, 589, 392, 200]}, "seebeck_coefficient_by_axis_microvolt_per_K": {"best conducting": {"300 K": [722, 524, 328, 142], "600 K": [784, 586, 388, 190], "900 K": [814, 616, 418, 219]}, "second": {"300 K": [680, 482, 287, 104], "600 K": [758, 560, 362, 170], "900 K": [816, 618, 420, 229]}, "third": {"300 K": [737, 540, 349, 196], "600 K": [877, 679, 481, 288], "900 K": [908, 710, 512, 312]}}, "conductivity_over_relaxation_time_1e18_per_ohm_m_s": {"300 K": [0.0084, 0.084, 0.82, 7.1], "600 K": [0.0061, 0.061, 0.6, 5.5], "900 K": [0.0048, 0.048, 0.48, 4.5]}, "conductivity_over_relaxation_time_by_axis_1e18_per_ohm_m_s": {"best conducting": {"300 K": [0.016, 0.16, 1.6, 15], "600 K": [0.012, 0.12, 1.2, 11], "900 K": [0.0094, 0.094, 0.94, 8.8]}, "second": {"300 K": [0.008, 0.08, 0.77, 5.6], "600 K": [0.0045, 0.045, 0.44, 3.7], "900 K": [0.0033, 0.033, 0.33, 2.9]}, "third": {"300 K": [0.0012, 0.012, 0.12, 1.1], "600 K": [0.0015, 0.015, 0.15, 1.6], "900 K": [0.0018, 0.018, 0.18, 1.9]}}, "fermi_level_below_the_valence_band_top_eV": {"300 K": [-0.15, -0.09, -0.02, 0.05], "600 K": [-0.36, -0.24, -0.12, 0.01], "900 K": [-0.59, -0.41, -0.23, -0.04]}, "conductivity_mass_in_electron_masses": {"300 K": [3.3, 3.3, 3.4, 4.0], "600 K": [4.6, 4.6, 4.7, 5.1], "900 K": [5.8, 5.8, 5.9, 6.2]}, "seebeck_mass_in_electron_masses": {"300 K": [5.3, 5.3, 5.4, 5.3], "600 K": [4.8, 4.8, 4.8, 4.6], "900 K": [4.4, 4.4, 4.4, 4.3]}, "highest_power_factor_over_relaxation_time_1e10_W_per_m_K2_s": {"300 K": 14, "600 K": 21, "900 K": 25}, "doping_at_that_power_factor_per_cm3": {"300 K": 6e+20, "600 K": 1e+21, "900 K": 1e+21}, "seebeck_coefficient_at_that_power_factor_microvolt_per_K": {"300 K": 170, "600 K": 195, "900 K": 234}, "gap_of_these_bands_eV": 3.23}, "structure": {"cell": {"a": 5.039, "b": 5.185, "c": 7.211, "alpha": 68.28, "beta": 69.28, "gamma": 84.33}, "sites": [["Rh", "1a", 0, 0, 0], ["Rh", "1f", 0.5, 0, 0.5], ["S", "2i", 0.0646, 0.3628, 0.2646], ["O", "2i", 0.164, 0.6575, 0.1651], ["O", "2i", 0.1729, 0.2364, 0.4436], ["O", "2i", 0.1791, 0.2238, 0.1077], ["O", "2i", 0.2506, 0.6486, 0.65], ["F", "2i", 0.3774, 0.0716, 0.7692]], "relaxed_in": "r²SCAN", "starting_structure": "a calculated one from the Open Quantum Materials Database"}, "ground_state": {"method": "r²SCAN", "program": "dft", "energy_above_hull_meV_per_atom": 0, "magnetic_order": "none"}, "notes_on_the_results": {"notes": ["The bands are r²SCAN's, corrected by a fit to HSE06's own levels at 49 k-points. Near the edges the fit misses a point that is left out of it by about 8 meV, on average.", "The bands have a gap of 3.23 eV, against a gap of 1.59 eV in r²SCAN with spin–orbit coupling.", "Within 0.3 eV of their top, the valence bands have maxima at the zone-boundary point k = (0.5, 0.5, 0.5) (one valley) and at a point near k = (0.46, 0.36, 0.4) (2 valleys, 0.17 eV lower). Here k is in the reciprocal axes of the conventional cell. Valleys with a barrier of under 15 meV between them count as one.", "The highest power factor is sought among the dopings of 10¹⁷ to 10²¹ per cm³ that give the coefficient the carriers' own sign, and leave the Fermi level within 0.5 eV of the gap. At 600 and 900 K it is still rising at one of those limits."]}, "run_times": {"this_property": ["r²SCAN+SOC single point with band energies, 7 runs (14 atoms, 72 k-points): from 16 s (bands at 19 k-points) to 26 s (bands at 71 k-points) on 16 vCPUs (AMD EPYC), summing to 2.5 min.", "Gaussian-process model of a hybrid's correction to the bands, 3 runs: 2 s each on 4 vCPUs (AMD EPYC), summing to 6 s.", "HSE06+SOC single point with band energies, 2 runs (14 atoms, 36 k-points, light settings): 80 s (bands at 12 k-points) and 91 s (bands at 18 k-points) on 16 vCPUs (AMD EPYC).", "BoltzTraP2, band interpolation and Boltzmann transport (14 atoms, 10 bands, 410 irreducible k-points): 6 s on 4 vCPUs (AMD EPYC).", "BoltzTraP2, band interpolation and search for valleys (14 atoms, 10 bands, 410 irreducible k-points): 3 s on 4 vCPUs (AMD EPYC).", "Together these used 87 vCPU-minutes."]}}